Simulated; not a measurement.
{"formula": "CaS3O10", "space_group": "P2_1/c", "property": "lattice thermal conductivity", "of": {"temperature_K": 300}, "method": {"name": "the phonons' Boltzmann equation with three-phonon, four-phonon and isotope scattering, and wave-like tunnelling between branches, on forces from r²SCAN", "program": "The DFT code, phono3py 4.13 and FourPhonon 1.3, with our own scripts for the force constants", "known_error": "In our tests near 300 K, some in PBEsol, crystals that were too anharmonic for this method or had imaginary modes came out at 0.3 to 4 times the measured value."}, "notes": ["The crystal is taken as perfectly ordered, and any mixing of its elements on one kind of site, as in a solid solution, would usually lower the conductivity, and greatly if their masses differ widely.", "An element's sites are numbered in the order in which the structure lists them.", "Wavevectors q are in the reciprocal axes of the conventional cell.", "The remaining notes are on the crystal's structure and ground state.", "The gap in r²SCAN is typically 20 to 30% too narrow, by our tests."], "caution": "Some of these results are doubtful; see the notes after them.", "values": {"conductivity_W_per_m_K": null}, "structure": {"cell": {"a": 8.425, "b": 9.075, "c": 12.935, "beta": 128.83}, "sites": [["Ca", "4e", 0.2259, 0.2253, 0.0228], ["S", "4e", 0.0556, 0.0763, 0.2128], ["S", "4e", 0.2961, 0.612, 0.1388], ["S", "4e", 0.3533, 0.6645, 0.502], ["O", "4e", 0.0078, 0.5759, 0.6728], ["O", "4e", 0.0918, 0.6552, 0.0795], ["O", "4e", 0.1182, 0.1609, 0.1497], ["O", "4e", 0.1646, 0.1045, 0.3511], ["O", "4e", 0.1784, 0.6497, 0.3488], ["O", "4e", 0.3196, 0.5644, 0.5716], ["O", "4e", 0.328, 0.0423, 0.6338], ["O", "4e", 0.3299, 0.6721, 0.0273], ["O", "4e", 0.4526, 0.6863, 0.26], ["O", "4e", 0.4608, 0.1578, 0.9793]], "relaxed_in": "r²SCAN", "starting_structure": "a calculated one from the Materials Project"}, "ground_state": {"method": "r²SCAN", "program": "dft", "energy_above_hull_meV_per_atom": 0, "magnetic_order": "none"}, "notes_on_the_results": {"notes": ["The conductivity isn't settled, since the calculation gives its phonons a mean width of 16.7% of their frequencies, counting none as over 100%, which is too wide for the method, whose limit is 8%. That width may be the method's error, since the crystal has stiff bonds, with phonons up to 1425 cm⁻¹, and where such bonds swing, as in a molecular ion, this method can overstate four-phonon scattering. Without four-phonon scattering, whose calculated rates are unsure once they are so high, the mean width would be 4.5%. The fitted force constants give no imaginary phonon.", "The solution itself came to 0.71 W/(m K), as a mean over directions. That and the figures below may be far off, and count as no values. In our tests, crystals that were too anharmonic mostly came out at 0.4 to 0.9 times their measured conductivities, but CuI at 4 times. The force constants were fitted to the forces in 70 randomly displaced supercells, with Born charges found by perturbation theory with r²SCAN.", "By direction, the solution came to 0.68 W/(m K) along a, 0.72 along b and 0.72 along c. These values by direction aren't settled, since the mesh of phonons is too coarse for them.", "The heat capacity is 1.92 MJ/(m³ K). In displacements as large as classical thermal motion's, the cubic forces are 13% of the harmonic ones. The strongest bonds set that figure, which says little of a loosely held atom. Over all the modes, most of which carry little heat, the phonons' widths are on average 16.7% of their frequencies, and would be 4.5% without four-phonon scattering. Four-phonon collisions make 35% of the scattering of those that carry the heat.", "Half of the heat is carried by phonons below 35 cm⁻¹, and nine tenths below 429, in a spectrum that reaches 1425 and whose widest gap runs from 882 to 1095. Half is carried by free paths of over 1.6 nm, in modes that hold 0.29% of the heat capacity. Half is carried by phonons that are faster than 2.2 km/s, and half by those that live longer than 1.1 ps. These medians follow whichever modes still carry the heat, so more scattering can raise them.", "By frequency, in steps of 100 cm⁻¹ from zero, the shares of the heat are 69, 12, 8, 1, 1 and 6%, with 3% above 600. By branch, counted from the lowest at each wavevector, the first 6 carry 4, 48, 3, 1, 1 and 1%, and the other 162 together 42%.", "These are the 8 modes with the largest shares of the heat on this mesh of 75 wavevectors, each with its number of equivalent wavevectors, its frequency, speed and lifetime, and their joint share: branch 2 at q = (1/5, 0, −1/3), ×2, 26 cm⁻¹, 3.0 km/s, 9.5 ps, 17.1%; branch 2 at q = (0, 1/5, 0), ×2, 24 cm⁻¹, 3.1 km/s, 9.9 ps, 15.1%; branch 2 at q = (0, 1/5, 1/3), ×4, 35 cm⁻¹, 2.4 km/s, 3.1 ps, 6.5%; branch 2 at q = (0, 0, 1/3), ×2, 35 cm⁻¹, 3.0 km/s, 2.9 ps, 5.9%; branch 2 at q = (1/5, 1/5, −1/3), ×4, 35 cm⁻¹, 2.7 km/s, 0.58 ps, 1.4%; branch 1 at q = (1/5, 0, 0), ×2, 30 cm⁻¹, 2.2 km/s, 1.1 ps, 1.3%; branch 2 at q = (1/5, 0, 0), ×2, 31 cm⁻¹, 3.0 km/s, 0.61 ps, 1.2%; branch 8 at q = (1/5, 0, −2/3), ×2, 62 cm⁻¹, 2.1 km/s, 1.8 ps, 0.9%. The modes nearest Γ also stand for the longer waves that the mesh misses, so their shares, and those of the lowest frequencies, depend on the mesh. The four-phonon rates are sampled at random, so the lifetime and share of a mode that is scattered mostly that way can be far off.", "It would be 28% higher without four-phonon scattering, the same with one isotope of each element, and the same by relaxation times, which treat every collision as resisting the flow. Tunnelling between modes gives 82% of it, or 0.58 W/(m K), which is left out of the shares of the heat above. Our own correction for the longest sound waves, which phono3py's mesh samples poorly, gives 4% of the conductivity. In grains of 100 nm, whose walls scatter every phonon, it is 0.69 W/(m K), or 97% as much. That includes 0.58 W/(m K) of tunnelling, which was calculated again with the walls' scattering added to the modes' widths. Of the heat in those grains, tunnelling aside, half is carried below 47 cm⁻¹ and nine tenths below 499, and the lowest three branches carry 50%. Tunnelling isn't calculated again for the mean values without four-phonon scattering and with one isotope of each element, but is held at 0.58 W/(m K).", "By the fitted force constants, the lowest optical mode at Γ is 40 cm⁻¹, with 87% of its kinetic energy on O (21% on O8 and 16% on O1) and 12% on S; and the lowest mode of the waves that double the cell, at q = (1/2, 0, 1/2), is 33 cm⁻¹, with 74% of its kinetic energy on O (23% on O8) and 20% on S. Under 40 cm⁻¹ the fit can be off by tens of cm⁻¹, and can hide a weak instability. A mode can be low because its atoms are heavy, so these shares needn't show which atom is held most loosely.", "At 300 K its phonons are strongly damped. Heat then also shifts their frequencies, which is left out, and can change the value by a third or more. The widths and the four-phonon share may be too high, and the conductivity too low, since the crystal has stiff bonds, with phonons up to 1425 cm⁻¹, and where such bonds swing, as in a molecular ion, this method can overstate four-phonon scattering.", "A separate calculation of its harmonic spectrum, by frozen waves, found no imaginary mode at its own wavevectors."]}, "run_times": {"this_property": ["Drawing of randomly displaced supercells: 11 s on 4 vCPUs (AMD EPYC).", "r²SCAN single point, 74 runs: from 7 s (168 atoms, 1 k-point) to 76 s (280 atoms, 4 k-points) on 16 vCPUs (AMD EPYC), summing to 38 min.", "r²SCAN DFPT permittivity and Born charges with their ground state (56 atoms, 12 k-points, further k-points of its own for the field's response): 32 s on 16 vCPUs (AMD EPYC).", "phono3py and FourPhonon, phonon Boltzmann transport with three-phonon scattering and randomly sampled four-phonon processes, after a fit of force constants to given forces (56 atoms, 75 three-phonon q-points): 29 min on 32 vCPUs (AMD EPYC).", "Together these used 26 vCPU-hours."]}}